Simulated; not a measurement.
{"formula": "Bi2ZnO5", "space_group": "Pbca", "property": "band gap", "method": {"name": "HSE06, without phonons or spin–orbit coupling, but for the values that name the coupling", "program": "dft", "known_error": "In our tests on 150 semiconductors to which it gave 1 to 4 eV, HSE06 missed the measured gap by 0.3 eV on average, and was up to about 1 eV too narrow in ionic ones."}, "notes": ["The change that spin–orbit coupling makes to the gap is from HSE06 made self-consistent with it."], "caution": "The crystal's structure or ground state is in some doubt; see the notes after the results.", "structure": {"cell": {"a": 5.524, "b": 16.029, "c": 10.074}, "sites": [["Bi", "8c", 0.1137, 0.2497, 0.1361], ["Bi", "8c", 0.1118, 0.0631, 0.3828], ["Zn", "8c", 0.0533, 0.1007, 0.8588], ["O", "8c", 0.09, 0.5098, 0.2751], ["O", "8c", 0.0267, 0.6767, 0.1909], ["O", "8c", 0.184, 0.5524, 0.9837], ["O", "8c", 0.1771, 0.6367, 0.5061], ["O", "8c", 0.3142, 0.1733, 0.7749]], "relaxed_in": "r²SCAN", "starting_structure": "a calculated one from the Materials Project"}, "values": {"band_gap_eV": 1.4, "gap_type": "direct", "valence_top_at": "Γ", "conduction_bottom_at": "Γ", "least_direct_gap_eV": 1.4, "band_gap_with_spin_orbit_eV": 1.4, "least_direct_gap_with_spin_orbit_eV": 1.4}, "ground_state": {"method": "r²SCAN", "program": "dft", "energy_above_hull_meV_per_atom": 33, "band_gap_eV": 0.74, "band_gap_with_spin_orbit_eV": 0.74, "magnetic_order": "none"}, "notes_on_the_results": {"notes": ["The coupling changes the ground state's gap by at most a third, and on average narrows its direct gaps by under a third of the least one, so the bands are taken not to be inverted by it.", "The remaining notes are on the crystal's structure and ground state.", "The crystal's relaxation moved far from the starting structure.", "The ground state's band edges weren't searched for again with spin–orbit coupling, so its gap with that may be too wide."]}, "run_times": {"this_property": ["HSE06 single point with band energies (64 atoms, 8 k-points, bands at 4 k-points): 75 s on 32 vCPUs (Intel Xeon).", "HSE06 single point (64 atoms, 18 k-points): 53 s on 32 vCPUs (AMD EPYC).", "HSE06+SOC single point (64 atoms, 18 k-points): 15 min on 32 vCPUs (AMD EPYC).", "Together these used 9.1 vCPU-hours."]}}